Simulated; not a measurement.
{"formula": "Nb14VW", "space_group": "P4/mmm", "property": "magnetic moments under pressure", "method": {"name": "r²SCAN, from cells of slightly less and more volume with the shape and atoms relaxed, at 0 K", "program": "dft", "known_error": "In our tests of r²SCAN on three strongly magnetic metals, the net moment's fall with pressure was within 12% of the measured one in two of them, but three times too small in YFe₂, and in 29 crystals whose d ln m/d ln V was 1 or more, another meta-GGA found no magnetic order in half, and typically differed by a factor of two in the rest."}, "notes": ["The values leave out spin–orbit coupling.", "The remaining notes are on the crystal's structure and ground state.", "r²SCAN can give a metal moments that are too large, or that the real one lacks, and can choose the wrong order."], "caution": "Some of these results are doubtful; see the notes after them.", "structure": {"cell": {"a": 6.555, "c": 6.576}, "sites": [["Nb", "1a", 0, 0, 0], ["Nb", "1c", 0.5, 0.5, 0], ["Nb", "2e", 0, 0.5, 0.5], ["Nb", "2f", 0, 0.5, 0], ["Nb", "8r", 0.251, 0.251, 0.2538], ["V", "1b", 0, 0, 0.5], ["W", "1d", 0.5, 0.5, 0.5]], "relaxed_in": "r²SCAN", "starting_structure": "a calculated one from the Alexandria database"}, "values": {"log_moment_slope_with_log_volume": 2.36, "hydrostatic_bulk_modulus_GPa": 177}, "ground_state": {"method": "r²SCAN", "program": "dft", "energy_above_hull_meV_per_atom": 19, "magnetic_order": "antiferromagnetic"}, "notes_on_the_results": {"notes": ["Those differ slightly, which adds to the error of any difference between the runs, and can by itself fail a check.", "With 2% less and more volume (steps of 0.02 in ln V), and the shape and atoms relaxed, in the same magnetic order, the pressure changes by +3.65 and −3.41 GPa, which is a bulk modulus of 177 GPa. Each 1% of volume changes a by 0.33% and c by 0.35%.", "The integral of the spin density's size, which is 0.22 μB per atom, changes by −4.85% when squeezed and by +4.58% when stretched, so d ln m/d ln V is 2.36."]}, "run_times": {"this_property": ["r²SCAN relaxation in a fixed cell, 4 runs (32 atoms, 200 k-points, spin-polarised): from 67 s (1 step) to 6.5 min (3 steps) on 16 vCPUs, summing to 13 min.", "r²SCAN relaxation in a fixed cell (32 atoms, 200 k-points, spin-polarised, 3 steps): 38 min on 16 vCPUs (AMD EPYC).", "Together these used 14 vCPU-hours."]}}